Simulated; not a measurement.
{"step": "Si–H → bare Si + H on a nearby anion", "site": "a dangling bond on Si, backed by three Si", "place": "0.6 Å into the Si from interface 4, the lower (001) face of Si under SiO₂", "stack": "HfO₂/SiO₂ on Si(001)", "series": ["the step X–H → bare X + H on a nearby anion (X is the site's own atom), at the dangling bonds in a stack of HfO₂/SiO₂ on Si(001)", "X–H → bare X + H on a nearby anion (X is the site's own atom), at the dangling bond that H116 leaves in a stack of HfO₂/SiO₂ on Si(001), and in stacks of the same bonding, by the channel's share of Ge"], "model": "The clean cell has 289 atoms and is 10.9 × 10.9 Å in the plane. It repeats 16 Å of Si, 6 Å of amorphous SiO₂, 10 Å of amorphous HfO₂ and 6 Å of amorphous SiO₂, with no vacuum. The cell is a periodic stack of 16 Å of Si(001), at its own r²SCAN lattice in the plane, and 10 Å of amorphous HfO₂, of about 9.5 g/cm³, with 6 Å of amorphous SiO₂ between them on each side. The channel's two faces have 24 Si–O and 4 Si–H bonds, and 2 Si–Si between their own atoms. The film has just enough oxygen to close every shell. The learned potentials NEP89 and PET-MAD melted the film and cooled it over about 160 ps, with restraints that kept the faces' chosen bonds, the layers and a small dipole, and kept it from crystallising. It was chosen from several such quenches for a clean gap and a weak field in the channel, in r²SCAN. r²SCAN made and undid 24 defects in it, to let it settle, and relaxed its atoms and its period. A real interface has many local structures, and this is only one model.", "method": "Plane-wave PAW DFT in our DFT code, with waves that fade out about a cutoff of 510 eV and end at 561, the one k-point (¼, ¼, ¼) and 0.01 eV of Gaussian smearing. A model of springs sketched routes for this step, with its possible partners and the sides from which they meet. A learned potential followed those, and proposed 3 routes. The meta-GGA r²SCAN took a single point at each one's top, and relaxed the ends of each, with all atoms free in a fixed lattice. It ran a climbing-image nudged elastic band of five inner images on 1 of them. The screened hybrid HSE06 then relaxed that route's ends and band again. The values in the double range-separated hybrid HISS are single points on HSE06's structures. The values in the GGA RPBE are single points on r²SCAN's structures. The periodic images of each stage's fitted dipole are removed by this study's own model of layered dielectrics. Every functional's start, top and end were solved with a search for lower electronic states. This is one step at one site of one model, and another mechanism can be lower. The energies have no vibrations, tunnelling or temperature.", "known_errors": "Against 10 measured activation energies of H₂'s reaction with dangling bonds and of the H's loss, with zero-point terms, HSE06 was 0.35 eV off on average (16% of their size). That missed our marks, but beat predicting no change between like cases. The others' mean misses were: HISS 0.36 eV (17%), r²SCAN 0.39 eV (18%). At the Si and Ge of a channel, its barriers counted from H₂ in the gas were on average 0.33 eV too low (21%), and its energies to free an H atom 0.48 eV too high (18%). Some of the measured barriers count from H₂ dissolved in the oxide, which could move that first error by 0.1 eV (6%) either way. Those are all in Si, SiGe, SiC or SiO₂, and no other material's, passivant's or step's energy was checked. In 162 cases drawn at random, a wider search from another seed found a top over 0.1 eV lower in r²SCAN for 11, by up to 1.05 eV (65% of its barrier). In 124 cases, VASP's r²SCAN barrier on the same structures differed by 0.01 eV on average (0.9%).", "notes": ["In r²SCAN another route's end, with the products placed otherwise, lies 0.39 eV under this one's, so the barrier from there is that much higher."], "conventions": "The reaction energy is the end's less the start's. Each is this route's own local minimum, with the reactants or the products side by side, and their lowest form can lie well under it. Atoms keep their numbers in the clean stack, but for added ones and the site's own H, which follow those, and z runs across the layers. Each near atom is given in one periodic image, so a bond may cross the cell's edge. An IAO charge is an atom's charge in our DFT code's intrinsic atomic orbitals.", "bonds_in_HSE06": {"broken": ["Si6–H290"], "formed": ["O213–H290"]}, "barrier_eV": {"HSE06": 2.22, "HISS": 2.43, "r²SCAN": 2.28, "RPBE": 2.06}, "reverse_barrier_eV": {"HSE06": 0.18, "HISS": 0.16, "r²SCAN": 0.18, "RPBE": 0.17}, "reaction_energy_eV": {"HSE06": 2.04, "HISS": 2.27, "r²SCAN": 2.1, "RPBE": 1.89}, "agreement_of_the_functionals": {"spread_of_the_barrier": "0.37 eV, or 17% of HSE06's barrier", "all_give_the_reaction_energy_one_sign": true}, "paths": {"HSE06": {"distance_along_it_angstrom": [0.0, 0.65, 1.29, 1.87, 2.58, 3.11, 3.54], "uncorrected_energy_eV": [0.0, 0.17, 1.19, 2.12, 2.3, 2.19, 2.14], "lengths_angstrom": {"Si6–H290": [1.48, 1.48, 1.66, 2.26, 2.87, 3.37, 3.65], "O213–H290": [2.57, 2.19, 1.59, 1.05, 0.98, 1.0, 1.04]}}, "r²SCAN": {"distance_along_it_angstrom": [0.0, 0.52, 1.18, 1.87, 2.52, 3.03, 3.5], "uncorrected_energy_eV": [0.0, 0.09, 0.86, 2.18, 2.35, 2.25, 2.19], "lengths_angstrom": {"Si6–H290": [1.48, 1.48, 1.59, 2.28, 2.87, 3.35, 3.67], "O213–H290": [2.57, 2.32, 1.76, 1.06, 0.99, 1.01, 1.06]}}}, "hydrogen's_vibrations_in_r²SCAN": {"moving_atoms_with_all_others_held": ["H290"], "harmonic_modes_per_cm": {"start": [589, 607, 2240], "top": ["425i", 1248, 3236], "end": [898, 1454, 2060]}, "zero_point_energy_to_add_eV": {"barrier": {"H": 0.065, "D": 0.046}, "reverse_barrier": {"H": 0.005, "D": 0.003}, "reaction_energy": {"H": 0.06, "D": 0.043}}}, "rates": {"about": "Estimates as (kT/h) exp(−barrier/kT), with any zero-point term above, and with no entropy or tunnelling. They are for atoms that already lie as at that end, so the supply of a reactant isn't in them. A barrier under 0.15 eV has none, nor has a path with no top between its ends, or an end that is held or that lies over a dip. The isotope ratio is from the harmonic partition functions of the modes above. An error of 0.1 eV is a factor of 18 at 125 °C, and of 6 at 400 °C.", "forward at 125 °C": {"log10_per_second": {"HSE06": -16.0, "HISS": -18.7, "r²SCAN": -16.8, "RPBE": -14.0}, "spread_in_decades": 4.7, "rate_over_that_with_D_for_every_moving_H": 0.7}, "forward at 400 °C": {"log10_per_second": {"HSE06": -4.0, "HISS": -5.5, "r²SCAN": -4.4, "RPBE": -2.8}, "spread_in_decades": 2.7, "rate_over_that_with_D_for_every_moving_H": 1.0}, "reverse at 125 °C": {"log10_per_second": {"HSE06": 10.6, "HISS": 10.8, "r²SCAN": 10.6, "RPBE": 10.7}, "spread_in_decades": 0.2, "rate_over_that_with_D_for_every_moving_H": 1.0}, "reverse at 400 °C": {"log10_per_second": {"HSE06": 11.8, "HISS": 11.9, "r²SCAN": 11.8, "RPBE": 11.8}, "spread_in_decades": 0.1, "rate_over_that_with_D_for_every_moving_H": 1.1}}, "electrons_in_HSE06": {"gap of Si, eV": 1.13, "start": {"iao_charges": {"H290": -0.08, "Si6": 0.07, "O213": -0.92}}, "top": {"iao_charges": {"H290": 0.43, "Si6": -0.41, "O213": -0.75}, "localised orbitals over the valence edge of Si": [{"eV": -0.01, "spin": "both", "filling": 1.0, "largest_shares": {"Si6": 0.33, "Si16": 0.05, "Si5": 0.05}}]}, "end": {"iao_charges": {"H290": 0.41, "Si6": -0.38, "O213": -0.77}, "localised orbitals over the valence edge of Si": [{"eV": 0.14, "spin": "both", "filling": 1.0, "largest_shares": {"Si6": 0.39, "Si5": 0.06}}]}}, "ends_in_HSE06": {"start": [{"atom": "H290", "bonds_angstrom": {"Si6": 1.475}}, {"atom": "Si6", "bonds_angstrom": {"H290": 1.475, "Si16": 2.332, "Si9": 2.34, "Si5": 2.436}, "bond_angles_degrees": [106.7, 107.0, 108.7, 108.9, 110.9, 114.3]}, {"atom": "O213", "bonds_angstrom": {"Si131": 1.611, "Si257": 1.635}, "bond_angles_degrees": [146.9]}], "end": [{"atom": "H290", "bonds_angstrom": {"O213": 1.041}}, {"atom": "Si6", "bonds_angstrom": {"Si16": 2.357, "Si9": 2.366, "Si5": 2.416}, "bond_angles_degrees": [98.1, 99.0, 100.7]}, {"atom": "O213", "bonds_angstrom": {"H290": 1.041, "Si131": 1.732, "Si257": 1.778}, "bond_angles_degrees": [106.1, 116.0, 137.2]}]}, "near_atoms_in_HSE06_angstrom": {"start": {"H290": [0.32, -1.58, 1.12], "O213": [-0.78, -0.29, -0.81], "O180": [1.42, 1.79, -0.38], "Si131": [-0.42, -1.76, -1.36], "Si257": [-1.93, 0.86, -0.63], "O177": [-1.15, 2.26, -0.86], "O276": [1.1, -2.31, -1.01], "Si6": [-0.16, -2.0, 2.45], "O117": [-2.55, 0.8, 0.87], "Si154": [0.34, 2.94, -0.74], "Si203": [2.93, 1.27, -0.67], "O161": [-1.61, -2.69, -0.84], "O258": [-0.63, -1.6, -3.02], "O157": [2.92, 0.02, -1.69], "O113": [3.35, 0.7, 0.79], "O223": [-3.22, 0.65, -1.6], "O186": [0.83, 0.62, -3.5], "Si16": [-1.03, -0.18, 3.63], "Si222": [0.17, -0.7, -4.14], "Si243": [2.43, -3.25, -0.66], "Si5": [-1.82, -3.77, 2.41], "Si9": [1.66, -2.81, 3.69], "O111": [2.35, -3.95, 0.8], "O115": [-2.26, -4.41, 0.96], "Si21": [-2.41, -1.47, 4.99]}, "top, those over 0.1 Å from the start": {"H290": [0.0, 0.0, 0.0], "O213": [-0.69, -0.25, -0.66], "O180": [1.34, 1.7, -0.39], "Si131": [-0.37, -1.86, -1.26], "Si257": [-2.02, 0.96, -0.58], "Si6": [-0.08, -1.91, 2.14], "O161": [-1.69, -2.62, -0.83], "O258": [-0.59, -1.54, -2.87], "Si16": [-0.97, -0.25, 3.57], "Si5": [-1.73, -3.68, 2.4], "Si9": [1.6, -2.74, 3.59], "O111": [2.42, -4.05, 0.82]}, "end, those over 0.1 Å from the start": {"H290": [0.23, 0.45, -0.61], "O213": [-0.62, -0.14, -0.73], "O180": [1.22, 1.58, -0.52], "Si131": [-0.35, -1.78, -1.21], "Si257": [-2.01, 0.96, -0.58], "O276": [1.16, -2.34, -0.93], "Si6": [-0.08, -1.93, 2.14], "O161": [-1.69, -2.52, -0.78], "O258": [-0.55, -1.56, -2.85], "O113": [3.22, 0.75, 0.8], "Si16": [-0.96, -0.28, 3.56], "Si5": [-1.72, -3.68, 2.42], "Si9": [1.6, -2.76, 3.59], "O111": [2.43, -4.06, 0.81]}}, "other_routes_in_r²SCAN": ["Its end relaxed to the start's bonds, or most of the way."], "run_times": ["r²SCAN relaxation in our DFT code (289 atoms): 156 s on 16 vCPUs (AMD EPYC).", "r²SCAN single point with a search for lower states in our DFT code (289 atoms): 184 s on 32 vCPUs (AMD EPYC).", "sketches of the reaction's routes from a model of springs: 4 s on 2 vCPUs (AMD EPYC).", "searches for saddles and their ends with a learned potential, and not DFT (289 atoms): 14 s on one shared H100.", "r²SCAN single point in our DFT code, 3 runs (289 atoms): 114 to 204 s each on 16 vCPUs (AMD EPYC 9755, Intel Xeon, Intel Xeon 6975P-C).", "r²SCAN relaxation of a reaction's end in our DFT code, 6 runs (289 atoms): 148 to 1,301 s each on 16 vCPUs (AMD EPYC, Intel Xeon).", "r²SCAN elastic band in our DFT code (289 atoms): 1,384 s on 32 vCPUs (Intel Xeon).", "r²SCAN single point with a search for lower states in our DFT code, 3 runs (289 atoms): 20 to 24 s each on one H100.", "HSE06 relaxation in our DFT code (289 atoms): 481 s on 32 vCPUs (AMD EPYC).", "HSE06 single point with a search for lower states in our DFT code, 4 runs (289 atoms): 74 to 76 s each on one H100.", "HSE06 relaxation of a reaction's end in our DFT code, 2 runs (289 atoms): 23 to 27 s each on one H100.", "HSE06 elastic band in our DFT code (289 atoms): 154 s on one H100.", "HISS single point with a search for lower states in our DFT code, 3 runs (289 atoms): 100 to 115 s each on one H100.", "HISS single point with a search for lower states in our DFT code (289 atoms): 100 s on one H200.", "RPBE single point with a search for lower states in our DFT code, 3 runs (289 atoms): 17 to 19 s each on one H100.", "RPBE single point with a search for lower states in our DFT code (289 atoms): 114 s on 32 vCPUs (AMD EPYC).", "r²SCAN displacements of hydrogen in our DFT code, 3 runs (289 atoms): 455 to 624 s each on 16 vCPUs (Intel Xeon, Intel Xeon 6975P-C)."]}